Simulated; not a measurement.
{"property": "capture of carriers at a defect's level", "host": "4H-SiC", "formula": "SiC", "space_group": "P6_3mc", "defect": "As on a site of Si next to a vacancy of C", "symbol": "As_Si–v_C", "level": "(+1/0)", "lies_on": "the hexagonal site of C and the hexagonal site of Si", "series": ["Capture at the levels of As_Si–v_C in 4H-SiC", "Capture at the (+1/0) level of As_Si in 4H-SiC, alone and with a neighbouring defect", "Capture at the (+1/0) level of v_C in 4H-SiC, alone and with a neighbouring defect"], "method": "Every value is calculated by DFT, and not measured, in our plane-wave PAW DFT code. Each is under its method's name: the screened hybrid HSE06; DD-r²SCAN, which is r²SCAN with a share of 1/ε∞ = 0.151 of unscreened exact exchange; the middle-range hybrid HISS; or plain r²SCAN, whose gap is too narrow. The cell has 160 sites, on r²SCAN's lattice, with a shifted 2×2×2 k-mesh and smooth cutoffs centred on 390 eV (HSE06, DD-r²SCAN, HISS and r²SCAN). Each charge's start came from a search of many sites, shapes and spins in r²SCAN and HSE06, on an earlier build. HSE06 relaxed those starts. To find two states that a downhill path joins, one charge's structure is then given the other charge and relaxed. Each method relaxed both states at those spins, and followed each along the line through the minima, with closed shells kept unpolarised. Lower electronic states were searched for at both minima's structures, and not at the other points. The points take a looser SCF tolerance than the default, which moved a test's energy by under 0.2 meV. Where the carrier leaves its orbital on the defect, the difference of the two curves is extended as a straight line. Levels have Kumagai and Oba's correction (Phys. Rev. B 89, 195205), and count from that method's own band edges. The ions beyond the cell are added, as a second vibration that a point charge displaces, to the relaxation energies, Huang–Rhys factors, light, barriers and cross-sections. Cross-sections follow Alkauskas, Yan and Van de Walle (Phys. Rev. B 90, 075202), on each method's anharmonic curves. All take HSE06's electron–phonon coupling with the bands within 26 meV of the edge, uncorrected for the cell's charge, and a point charge's Sommerfeld factor at HSE06's harmonic mean mass. That analysis is by our own code. There is no spin–orbit coupling, dispersion term, vibrational entropy or narrowing of the gap by vibrations.", "lab_check": {"result": "This kind missed most of the marks that were set before it was compared with measurements. Only its levels passed. The figures are HSE06's, mostly for Si, Ge and GaN, and no gate oxide or silicon nitride was checked.", "levels": "Passed in HSE06 and DD-r²SCAN, and missed in the other two. 55 of 57 were found, and missed by 0.13 eV on average (10% of the gap), and by up to 0.67. DD-r²SCAN's missed by 0.13, HISS's by 0.18 and r²SCAN's by 0.28. Differences within a host missed by 0.14 eV, which is 90% of their mean size, though those over 0.2 eV had the right sign in 93% of pairs. The only three in oxides (Ga₂O₃ and ZnO) were all about 0.4 eV too shallow (34 to 71% of their depth). HSE06's gaps of GaN and AlN are 8% too narrow, and the other hybrids' 5 to 16% too wide. Oxides' gaps may be further off.", "relaxation_energies": "Missed. 20 were too large by 0.17 eV on average (53% of the measured mean), as an offset and not a factor, and the other hybrids' were larger still. In GaN about 0.07 eV of that comes from how the measured ones are defined. Changes within a host were good to 28%, and those over 0.1 eV had the right sign in 96% of pairs. Ten phonon energies were 37% too low, largely as they leave out the ions beyond the cell.", "light": "Missed. All 16 energies were too low, by 0.45 eV on average (17%; DD-r²SCAN's missed by 12% and HISS's by 11%) and by up to 1.3 in ZnO, though changes over 0.2 eV within a host all had the right sign. Ten widths in GaN were within 11% on average, but their order was unreliable.", "cross_sections": "Missed badly. 30 of 44 got a value. The 16 that release under three times their relaxation energy were off by a median factor of 10, and by up to 10⁵. The other 14 were off by a median factor of about 6,000, and by up to 10¹⁰ or more, nearly all too low, as were all 7 at attractive centres.", "barriers": "Missed. The cross-sections' own had a value for only 11, which missed by 0.02 eV on average, or as much as their size. Of the 16 classical barriers on the curves, 8 were under 0.1 eV, and the rest were 0.12 to 2.3 eV. So a high barrier or a small cross-section here doesn't show that the real capture is slow."}, "known_error": "A random sample, of 69 levels of 25 defects, was repeated in HSE06 in a cell about twice as large, at one k-point. In gaps over 2 eV the levels moved by 0.3% of the gap on average, the relaxation energies by 1.5% of their mean and the barriers by 5% of theirs. In narrower gaps those were 1.3%, 7% and 27%, the last mostly in a few cases. Cross-sections typically moved under twofold, but at worst by over 10⁵ (in Ge). By the later, fuller set of those repeats, about one in nine distances between the minima, and one in seven Huang–Rhys factors, moved by 10% or more. Searching 26 crossings in all coordinates changed their barriers by about 20% of their mean, and lowered 5 by over 0.1 eV. In a small cell, VASP's HSE06 repeated 172 sums of the two relaxation energies to 0.3% of their mean in the wider gaps, and to 0.5% in the narrower. In one more it ended in another electronic state, and was 55% higher. A barrier that rests on an extended curve is rough. Searching 61 defects again, with three times the random moves, found a lower state at 7 of their 183 stable charges (4%).", "definitions": "Q is the mass-weighted distance along the straight line from the higher charge's minimum (x = 0) to the lower's (x = 1). A charge's relaxation energy is its energy at the other's structure above its own minimum. Its phonon energy is from the cell's curvature along Q about that minimum, and its Huang–Rhys factor counts the phonons in its relaxation. A barrier on the curves is the least classical energy at which the two states meet, with the carrier at its band's edge. Tunnelling or a crossing off the line can make a real activation energy far lower, and a repulsive centre's field adds to it. Marcus's is (released − λ)²/4λ, for the mean relaxation energy λ, where the two are within twofold. A capture is inverted if it releases more than the final charge's relaxation energy. Light's energies are vertical ones, between the level and that band's edge. They're given where they lie in the gap and both charges keep the carrier on the defect, and don't show that it glows. A width is at half height, for a Gaussian. It takes one vibration along the line for all those in the cell, and so is narrower than they would give wherever soft and stiff ones both take part. A cross-section is for direct capture by many phonons alone, into one final structure, and is the coefficient over √(3kT/m), with the density-of-states mass. It leaves out capture through excited or hydrogen-like states, other vibrations, Auger capture and light, so a real one can be far larger. The carrier is taken to be in its band, though many oxides trap holes by themselves. A host's atom between the sites, with an empty site beside it, has sometimes just swung aside by about 1 Å, with its bonds whole. A small v is a vacancy.", "notes_with_values_in_HSE06_unless_they_name_another_method": ["Some of these results are doubtful; see the notes after them."], "band_gap_eV": {"HSE06": 3.14, "DD-r²SCAN": 3.5, "HISS": 3.68, "r²SCAN": 2.61}, "level_above_valence_band_eV": {"HSE06": 2.04, "DD-r²SCAN": 2.14, "HISS": 2.35, "r²SCAN": 1.63}, "distance_between_the_minima_u½Å": {"HSE06": 1.87, "DD-r²SCAN": 1.88, "HISS": 1.98, "r²SCAN": 1.82}, "longest_move_of_an_atom_Å": {"HSE06": 0.21, "DD-r²SCAN": 0.21, "HISS": 0.22, "r²SCAN": 0.2}, "part_of_each_relaxation_energy_from_ions_beyond_the_cell_eV": 0.09, "states": [{"charge": 1, "net_spin_μB": 0, "structure_in_HSE06": "One As lies on a 4-fold site of Si, with 3 C at 1.96 Å. A 4-fold site of C is empty, 1.88 Å from the As.", "relaxation_energy_eV": {"HSE06": 0.54, "DD-r²SCAN": 0.56, "HISS": 0.6, "r²SCAN": 0.52}, "phonon_energy_meV": {"HSE06": 34, "DD-r²SCAN": 35, "HISS": 35, "r²SCAN": 34}, "Huang_Rhys_factor": {"HSE06": 14.0, "DD-r²SCAN": 14.0, "HISS": 15.0, "r²SCAN": 13.0}}, {"charge": 0, "net_spin_μB": 1, "structure_in_HSE06": "One As lies on a 4-fold site of Si, with 3 C at 1.97 Å. A 4-fold site of C is empty, 1.85 Å from the As.", "relaxation_energy_eV": {"HSE06": 0.59, "DD-r²SCAN": 0.6, "HISS": 0.66, "r²SCAN": 0.55}, "phonon_energy_meV": {"HSE06": 38, "DD-r²SCAN": 38, "HISS": 38, "r²SCAN": 37}, "Huang_Rhys_factor": {"HSE06": 14.0, "DD-r²SCAN": 14.0, "HISS": 15.0, "r²SCAN": 13.0}}], "electron_capture": {"reaction": "As_Si–v_C(+1) + e⁻ → As_Si–v_C(0)", "centre": "attractive", "energy_released_eV": {"HSE06": 1.1, "DD-r²SCAN": 1.36, "HISS": 1.33, "r²SCAN": 0.98}, "barrier_rests_on_an_extended_curve_in": "HSE06, DD-r²SCAN, HISS and r²SCAN", "barrier_on_the_curves_eV": {"DD-r²SCAN": "0.2 to 0.5, by where the extension begins", "HISS": "0.2 to 0.3, by where the extension begins", "r²SCAN": 0.08}, "Marcus's_barrier_eV": {"HSE06": 0.13, "DD-r²SCAN": 0.26, "HISS": 0.2, "r²SCAN": 0.09}, "emitted_light_eV": {"HSE06": 0.51, "DD-r²SCAN": 0.76, "HISS": 0.67, "r²SCAN": 0.42}, "absorbed_light_that_frees_the_carrier_eV": {"HSE06": 1.64, "DD-r²SCAN": 1.93, "HISS": 1.92, "r²SCAN": 1.5}, "doubts_on_the_cross_section": "An attractive centre often captures much faster through its hydrogen-like states.", "direct_multiphonon_cross_section_at_300_K_cm²": {"HSE06": 1.4e-15, "r²SCAN": 2.7e-15}, "in_HSE06": {"coupling_eV_per_u½Å": 0.017, "coupling_taken_at": "As_Si–v_C(0)", "Sommerfeld_factor_at_300_K": 9.5, "coefficient_at_300_K_cm³_per_s": 2.8e-08, "cross_section_cm²": {"150 K": 1.6e-15, "450 K": 1.5e-15}, "its_activation_energy_near_300_K_eV": 0.0}}, "hole_capture": {"reaction": "As_Si–v_C(0) + h⁺ → As_Si–v_C(+1)", "centre": "neutral", "energy_released_eV": {"HSE06": 2.04, "DD-r²SCAN": 2.14, "HISS": 2.35, "r²SCAN": 1.63}, "barrier_on_the_curves_eV": {"HSE06": "over 2.5", "DD-r²SCAN": "over 2.5", "HISS": "over 2.5"}, "Marcus's_barrier_eV": {"HSE06": 0.96, "DD-r²SCAN": 1.04, "HISS": 1.19, "r²SCAN": 0.56}, "emitted_light_eV": {"HSE06": 1.5, "DD-r²SCAN": 1.58, "HISS": 1.76, "r²SCAN": 1.11}, "its_width_at_0_K_eV": {"HSE06": 0.36, "DD-r²SCAN": 0.37, "HISS": 0.37, "r²SCAN": 0.36}, "absorbed_light_that_frees_the_carrier_eV": {"HSE06": 2.63, "DD-r²SCAN": 2.74, "HISS": 3.01, "r²SCAN": 2.18}, "doubts_on_the_cross_section": "In HSE06 the capture releases over three times its relaxation energy, where one vibration gives far too little, and other routes usually take over.", "direct_multiphonon_cross_section_at_300_K_cm²": {"HSE06": 5e-24, "DD-r²SCAN": 1.2e-24, "HISS": "under 1e-24", "r²SCAN": 9.1e-21}, "in_HSE06": {"coupling_eV_per_u½Å": 0.046, "coupling_taken_at": "As_Si–v_C(0)", "Sommerfeld_factor_at_300_K": 1.0, "coefficient_at_300_K_cm³_per_s": 4.5e-17, "cross_section_cm²": {"150 K": 1.9e-24, "450 K": 1.7e-23}, "its_activation_energy_near_300_K_eV": 0.06}}, "agreement_between_methods": {"the_level_lies": {"in the gap's upper half": "HSE06, DD-r²SCAN, HISS and r²SCAN"}, "the_lower_barrier_on_the_curves_is": {"the electron's": "HSE06 and r²SCAN"}, "the_electron's_capture_is": {"inverted": "HSE06, DD-r²SCAN, HISS and r²SCAN"}, "the_hole's_capture_is": {"inverted": "HSE06, DD-r²SCAN, HISS and r²SCAN"}, "range_of_λ_among_the_hybrids_as_percent_of_its_mean": 10}, "atoms_in_HSE06": {"orbital_that_takes_the_carrier": "By Löwdin's projections at x = 0.5 and one k-point, which can make like atoms differ, it has 39% on Si3 (mostly p), 10% on Si1 (mostly p) and 9% on Si2 (mostly p), and 7% on the half of the atoms that is furthest from the defect.", "bonds_and_near_distances_that_change_most_Å_from_+1_to_0": ["Si1–Si2 3.053 → 2.661", "Si2–As1 3.145 → 3.018", "Si1–As1 3.137 → 3.024", "Si2–C4 1.881 → 1.975", "Si1–C7 1.883 → 1.973", "Si5–C6 1.925 → 1.884", "C5–Si4 1.923 → 1.883", "C8–Si7 1.925 → 1.885", "Si6–C9 1.925 → 1.886"], "shortest_distances_between_a_vacancy's_neighbours_Å": ["Si–Si 3.05 → 2.66 (3.08 in the perfect crystal)", "Si–Si 3.06 → 3.04 (3.08 in the perfect crystal)", "Si–Si 3.05 → 3.06 (3.08 in the perfect crystal)", "Si–As 3.14 → 3.02 (3.08 in the perfect crystal)", "Si–As 3.14 → 3.02 (3.08 in the perfect crystal)", "Si–As 3.15 → 3.11 (3.08 in the perfect crystal)"], "columns": "atom | place at x = 0, in Å from the defect's middle | move to x = 1, in Å | moments at x = 0 and 1, in μB | Bader charges likewise", "nearest_atoms": ["As1 | 0.00 0.00 -0.94 | 0.01 -0.01 0.03 | 0.00 0.04 | 0.79 0.80", "Si1 | -1.52 -0.88 1.66 | 0.05 0.19 -0.02 | 0.00 0.09 | 2.28 2.07", "Si2 | 0.00 1.77 1.66 | -0.13 -0.16 -0.02 | 0.00 0.09 | 2.28 2.07", "Si3 | 1.53 -0.89 1.66 | 0.05 -0.02 -0.04 | 0.00 0.33 | 2.28 2.11", "C1 | -1.58 -0.91 -1.67 | 0.00 0.01 0.01 | 0.00 0.01 | -2.43 -2.43", "C2 | 0.00 1.82 -1.66 | -0.01 -0.01 0.01 | 0.00 0.01 | -2.42 -2.43", "C3 | 1.58 -0.91 -1.66 | 0.01 0.00 0.01 | 0.00 0.01 | -2.42 -2.43", "C4 | 1.51 2.61 0.94 | -0.05 -0.07 0.01 | 0.00 0.00 | -2.81 -2.76", "C5 | 3.02 0.00 0.94 | 0.07 -0.02 0.00 | 0.00 0.04 | -2.81 -2.84", "C6 | -3.02 0.01 0.93 | -0.07 0.02 0.00 | 0.00 0.04 | -2.80 -2.83", "C7 | -1.50 -2.62 0.94 | 0.02 0.08 0.01 | 0.00 0.00 | -2.81 -2.76", "C8 | -1.51 2.62 0.94 | -0.04 0.03 0.00 | 0.00 0.04 | -2.80 -2.83", "C9 | 1.51 -2.62 0.94 | 0.04 -0.04 0.00 | 0.00 0.04 | -2.81 -2.84", "Si4 | 4.60 -0.89 1.57 | 0.03 -0.01 0.00 | 0.00 0.02 | 2.85 2.86", "Si5 | -4.60 -0.90 1.56 | -0.02 0.01 0.00 | 0.00 0.01 | 2.85 2.86", "Si6 | 3.08 -3.54 1.57 | 0.01 -0.01 0.00 | 0.00 0.02 | 2.84 2.86", "Si7 | -1.53 4.44 1.57 | -0.01 -0.01 0.00 | 0.00 0.01 | 2.84 2.86"]}, "curves_in_HSE06": {"columns": "x | Q in u½Å | the cell's energy in eV above its own minimum, of As_Si–v_C(+1) | of As_Si–v_C(0). Brackets mark a point that the curve leaves out, as one charge's electrons are changing their state there or before it, and a dash one that wasn't obtained.", "points": ["-2.13 | -4.00 | 2.610 | –", "-1.59 | -2.99 | 1.412 | –", "-1.07 | -2.01 | 0.615 | –", "-0.54 | -1.01 | 0.151 | (0.668)", "0.00 | 0.00 | 0.000 | (0.498)", "0.25 | 0.47 | 0.030 | 0.294", "0.50 | 0.94 | 0.117 | 0.135", "0.75 | 1.40 | 0.259 | 0.035", "1.00 | 1.87 | 0.456 | 0.000", "1.50 | 2.82 | 1.035 | 0.171", "1.92 | 3.60 | 1.775 | 0.652", "2.29 | 4.29 | 2.753 | 1.457", "2.63 | 4.92 | 4.087 | 2.667"]}, "host_crystal": {"primitive_cell_Å": ["3.0779 0.0000 0.0000", "-1.5390 2.6655 0.0000", "0.0000 0.0000 10.0772"], "supercell_matrix": [[0, 4, 0], [2, -1, -1], [-5, -2, 0]], "nearest_image_Å": 12.3, "means_over_directions_in_r²SCAN": {"optical_permittivity": 6.64, "static_permittivity": 10.0, "mean_longitudinal_optical_phonon_meV": 121}, "masses_of_one_band_and_valley_in_HSE06": {"electron": {"density_of_states": 0.35, "harmonic_mean": 0.34}, "hole": {"density_of_states": 1.6, "harmonic_mean": 0.68}}}, "notes_on_the_results": {"notes_with_values_in_HSE06_unless_they_name_another_method": ["When the lowest As_Si–v_C(0) was given a hole, it relaxed to a state 0.09 eV above the lowest As_Si–v_C(+1), which lies on the hexagonal site of C and the hexagonal site of Si.", "In HSE06, DD-r²SCAN and HISS the bound on the hole's barrier holds only on this straight line. Two parabolas with the mean relaxation energy would cross at under half that height, so a bent path may be far lower.", "In HSE06, DD-r²SCAN, HISS and r²SCAN the carrier changes its orbital on the defect between the minima. The curves keep to one orbital, so barriers beyond that change are less sure.", "In DD-r²SCAN and HISS the range of the electron's barrier includes an extension from a point at which two orbitals seem to mix, which tends to be too high."]}, "run_times": ["HSE06 relaxation and search for lower electronic states in our DFT code, 4 runs (159 atoms): 20 to 29 s each on one H200.", "HSE06 in our DFT code: both charges' relaxations, the points of both curves, and the searches for lower electronic states (159 atoms): 155 s on one H200.", "HSE06 relaxation of the perfect supercell, and band edges in the primitive cell, in our DFT code (160 atoms): 12 s on one H200.", "HSE06 electron–phonon couplings with the band edges in our DFT code (159 atoms): 98 s on one H200.", "DD-r²SCAN in our DFT code: both charges' relaxations, the points of both curves, and the searches for lower electronic states (159 atoms): 199 s on one H200.", "DD-r²SCAN relaxation of the perfect supercell, and band edges in the primitive cell, in our DFT code (160 atoms): 15 s on one H100.", "HISS in our DFT code: both charges' relaxations, the points of both curves, and the searches for lower electronic states (159 atoms): 245 s on one H200.", "HISS relaxation of the perfect supercell, and band edges in the primitive cell, in our DFT code (160 atoms): 33 s on one H200.", "r²SCAN in our DFT code: both charges' relaxations, the points of both curves, and the searches for lower electronic states (159 atoms): 907 s on 32 vCPUs (AMD EPYC).", "r²SCAN relaxation of the perfect supercell, and band edges in the primitive cell, in our DFT code (160 atoms): 17 s on 32 vCPUs (AMD EPYC)."]}